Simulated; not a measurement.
{"formula": "LaPd9Sn2", "space_group": "P4/mmm", "property": "Mössbauer parameters", "of": {"nucleus": "119Sn"}, "method": {"name": "r²SCAN", "program": "dft", "known_error": "In our tests its isomer shifts missed 27 measured ones by 0.12 mm/s on average, and its splittings were typically a quarter off, and too large for tin(II)."}, "notes": ["The parameters are for atoms at rest. Velocities are for the γ ray of 23.87 keV. The splitting has the sign of eQVzz, for the excited level's tabulated quadrupole moment Q of −132 mb (Stone, IAEA, INDC(NDS)-0833, 2021).", "The isomer shift is against CaSnO₃ or SnO₂, from the density at the nucleus by a straight line that is fitted to the measured shifts of 27 sites. How well it ranks similar crystals hasn't been tested.", "Spin–orbit coupling is left out, which can move the gradients at and beside Sn. In our tests it moved some heavy elements' by next to nothing, and Bi's in Bi₂Se₃ by over half."], "values": {"sites": {"Sn": {"isomer_shift_mm_per_s": 1.73, "quadrupole_splitting_mm_per_s": 0.17, "Vzz_1e21_V_per_m2": -2.02, "asymmetry": 0, "Vzz_axis": "along c"}}}, "structure": {"cell": {"a": 4.097, "c": 12.068}, "sites": [["La", "1a", 0, 0, 0], ["Pd", "1c", 0.5, 0.5, 0], ["Pd", "2e", 0, 0.5, 0.5], ["Pd", "2h", 0.5, 0.5, 0.3401], ["Pd", "4i", 0, 0.5, 0.1805], ["Sn", "2g", 0, 0, 0.339]], "relaxed_in": "r²SCAN", "starting_structure": "a calculated one from the Alexandria database"}, "ground_state": {"method": "r²SCAN", "program": "dft", "energy_above_hull_meV_per_atom": 20, "magnetic_order": "none"}, "notes_on_the_results": {"notes": ["By Löwdin's projections, Sn's valence shell holds 1.43 s and 2.45 p electrons, of which the p orbital along the axis of Vzz holds 0.83 electrons, and the two across it 0.81 each on average. These counts move charge from anions to cations, so they compare only between sites with like neighbours, and to about 0.03 electron. In our tests an imbalance of under 0.2 electron followed the gradient poorly. In a few test crystals an s electron was worth about +3.6 mm/s of shift, and a p electron −0.4."]}, "run_times": {"this_property": ["r²SCAN single point with electric field gradients (12 atoms, 968 k-points): 15 s on 16 vCPUs (AMD EPYC).", "r²SCAN single point with electric field gradients (12 atoms, 432 k-points): 24 s on 4 vCPUs (AMD EPYC).", "r²SCAN single point (12 atoms, 432 k-points): 39 s on 4 vCPUs (AMD EPYC).", "Together these used 8.2 vCPU-minutes."]}}